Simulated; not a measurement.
{"formula": "C24H32FeN2O10", "space_group": "P-1", "property": "effective masses", "method": {"name": "r²SCAN+rVV10 without spin–orbit coupling or phonons, as the bare bands' conductivity masses, averaged over each edge's carriers at 300 K", "program": "The DFT code and BoltzTraP2 26.3.1"}, "notes": ["A carrier's mass is the harmonic mean over directions.", "The distance to the next band is the least at one k-point, among the states within 0.1 eV of the edge.", "A density-of-states mass is that of one band with both spins which would hold as many carriers.", "The moments are held in their order, which a real crystal may have lost at 300 K. Another order, even of nearly the same energy, can halve or double a heavy mass.", "Values are capped at 50 mₑ. A heavier mass is only rough, and the interpolation's noise can make it far too light.", "Coordinates of k are in the reciprocal axes of the conventional cell.", "The remaining notes are on the crystal's structure and ground state.", "Without a U, the gap in r²SCAN+rVV10 of a compound with moments on an open d shell can be several times too narrow.", "r²SCAN+rVV10 can choose the wrong magnetic order, or give one to a crystal that really has none."], "caution": "Some of these results are doubtful; see the notes after them.", "values": {"electron_mass_mₑ": 3.7, "electron_masses_by_direction_mₑ": {"at 9° from b": 2.3, "at 11° from [101]": 4.0, "at 27° from the normal to the bc plane": 7.7}, "electron_density_of_states_mass_mₑ": 2.1, "effective_density_of_conduction_states_at_300_K_per_cm3": 7.9e+19, "conduction_bottom_at": "zone-boundary point k = (0, 0.5, 0)", "distance_to_the_next_conduction_band_of_its_spin_eV": 0.24, "distance_to_the_conduction_bottom_of_the_other_spin_eV": 0.07, "hole_mass_mₑ": 21, "hole_masses_by_direction_mₑ": {"at 3° from a": 7.9, "at 15° from the normal to the ac plane": "over 50", "at 21° from the normal to the ab plane": "over 50"}, "hole_density_of_states_mass_mₑ": 7.5, "effective_density_of_valence_states_at_300_K_per_cm3": 5.1e+20, "valence_top_at": "zone-boundary point k = (0, 0.5, 0)", "distance_to_the_next_valence_band_of_its_spin_eV": 2.26, "distance_to_the_valence_top_of_the_other_spin_eV": 1.5}, "structure": {"cell": {"a": 7.209, "b": 8.744, "c": 10.788, "alpha": 78.34, "beta": 72.59, "gamma": 70.5}, "sites": [["N", "2i", 0.1012, 0.2212, 0.9372], ["H", "2i", -0.0172, 0.0511, 0.6371], ["H", "2i", 0.1218, 0.2634, 0.3938], ["H", "2i", 0.1467, 0.7179, 0.7133], ["H", "2i", 0.1788, 0.727, 0.1884], ["H", "2i", 0.193, 0.9938, 0.5415], ["H", "2i", 0.2079, 0.9339, 0.7613], ["H", "2i", 0.2862, 0.4839, 0.3404], ["H", "2i", 0.2729, 0.6853, 0.4616], ["H", "2i", 0.37, 0.8991, 0.8431], ["H", "2i", 0.3337, 0.9722, 0.3052], ["H", "2i", 0.3378, 0.2111, 0.6017], ["H", "2i", 0.357, 0.5697, 0.8663], ["H", "2i", 0.3571, 0.409, 0.5373], ["H", "2i", 0.4544, 0.32, 0.0247], ["H", "2i", 0.4954, 0.2426, 0.4434], ["H", "2i", 0.4322, 0.7088, 0.3027], ["Fe", "1a", 0, 0, 0], ["C", "2i", 0.0458, 0.3555, 0.8509], ["C", "2i", 0.0739, 0.3684, 0.3251], ["C", "2i", 0.0756, 0.6211, 0.7333], ["C", "2i", 0.1082, 0.63, 0.21], ["C", "2i", 0.1382, 0.4843, 0.8226], ["C", "2i", 0.1666, 0.4943, 0.2953], ["C", "2i", 0.2432, 0.215, 0.9956], ["C", "2i", 0.2889, 0.471, 0.8859], ["C", "2i", 0.2898, 0.0703, 0.0938], ["C", "2i", 0.3413, 0.336, 0.9725], ["C", "2i", 0.38, 0.7504, 0.3999], ["C", "2i", 0.4424, 0.2794, 0.5422], ["O", "2i", 0.1279, 0.0289, 0.6289], ["O", "2i", 0.1973, 0.9645, 0.1089], ["O", "2i", 0.2426, 0.8801, 0.8453], ["O", "2i", 0.2668, 0.9198, 0.3895], ["O", "2i", 0.4127, 0.0594, 0.1587]], "relaxed_in": "r²SCAN+rVV10", "starting_structure": "a measured one from the Crystallography Open Database"}, "ground_state": {"method": "r²SCAN+rVV10", "program": "dft", "energy_above_hull_meV_per_atom": 132, "magnetic_order": "ferromagnetic", "kind_of_order_is_decided_in_this_method": false}, "notes_on_the_results": {"notes": ["Holes, whose edge lies at the zone-boundary point k = (0, 0.5, 0): 7.88 mₑ at 3° from a, 81 at 15° from the normal to the ac plane and 220 at 21° from the normal to the ab plane, with a harmonic mean of 20.9. Their density-of-states mass, that of one band with both spins which would hold as many carriers as all their valleys do, is 7.46 mₑ. At the edge's own wavevector, the next band of its spin lies 2.33 eV lower. Among the states within 0.1 eV of the edge, that vertical distance falls to about 2.26 eV. The other spin's edge lies about 1.50 eV lower.", "The gap of these bands, 0.54 eV, is well under HSE06's, 1.67, but HSE06 can overstate the gaps of such compounds, so either may be the nearer.", "The real crystal may be a metal, without these band edges.", "The remaining notes are on the crystal's structure and ground state.", "Its volume ends 8% smaller than in the measured structure from which it began. The calculation leaves out thermal and zero-point expansion.", "The magnetic order is undecided, since the lowest states are too close to rank with confidence. The spins lie 7.2 Å or more apart and hardly couple, so they would be paramagnetic at all but the lowest temperatures.", "The gap depends on the order: in r²SCAN+rVV10 and on the same k-points, another state, with opposed spins and no net moment, has a gap that is 0.07 eV wider."], "on_the_method": {"known_error": "We have no test on magnets or on crystals of molecules or on bands as narrow as its electrons' and holes', whose masses depend strongly on the functional, and whose real carriers often hop as small polarons."}}, "run_times": {"this_property": ["r²SCAN+rVV10 single point with band energies, 5 runs (69 atoms, 72 k-points, spin-polarised): from 91 s (bands at 50 k-points) to 3.7 min (bands at 294 k-points) on 16 vCPUs, summing to 11 min.", "BoltzTraP2, band interpolation and Boltzmann transport (69 atoms, 5 bands, 347 irreducible k-points): 5 s on 4 vCPUs (AMD EPYC).", "Together these used 3.0 vCPU-hours."]}}